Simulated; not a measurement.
{"material": "amorphous SiO₂/largely crystalline HfO₂ with an oxide layer of 50% Ga and 50% Gd", "family": "dipole layers between amorphous silica and largely crystalline hafnia", "design": {"dopant": "Ga", "codopant": "Gd", "share": 50}, "added_cations_1e14_per_cm2": {"Ga": 3.63, "Gd": 3.63}, "method": "Learned potentials made this structure. NEP89 quenched the two films, and PET-MAD relaxed them, and then, with every mass set to 25 u, melted the middle of the stack at 5000 K, held it at 3200 K for 4.5 ps, cooled it to 1400 K in 9 ps and then to 100 K, and relaxed it. r²SCAN in VASP at 420 eV (PAW, Γ point, dipole correction) then relaxed it for up to 12 steps, towards 0.12 eV/Å. Atoms tagged 0 stayed where the potentials put them, and those tagged 2 moved as one body. A threshold shift is the vacuum step of a blank, which is the same stack with a layer of HfO₂, less this stack's. The learned potential is poor for open 4f shells, so it melted Y in place of Gd, and only the DFT relaxation tells the two apart. There Gd is trivalent, with its 4f electrons held in the core, so their levels are left out of the gap. Our DFT code has no PAW file of Eu, Gd or Yb with 4f in the core, so VASP calculated these cells. The undoped ones are our DFT code's.", "check_against_measurements": "This method missed its check: for six elements, differences between mean shifts were 0.32 V off, where 0.25 was allowed and predicting no change gives 0.44. That supports a large change's direction, and not its size. The other quantities are unchecked. No measured shift was compared for Ga. Measured with Gd alone, in other stacks: about −0.35 V from a cap of unknown dose, though +0.11 V without the gate's silicon overlayer (Caraveo-Frescas et al., Applied Physics Letters, 2012).", "limits": "There is no silicon channel, gate metal or fixed charge, and the layer was put at the interface by hand. The potentials have no explicit long-range electrostatics. PET-MAD's energies favour large dipoles more than r²SCAN's do, so it probably exaggerates differences between layers. The slab's free faces can set its gap. The melt's height is fixed by an assumed volume for each oxide, which the added thickness mostly repeats.", "note": "This is one small glass. Its step scatters from glass to glass by 0.6 to 1.2 V, depending on the layer, so only the mean of many is a prediction. A state's shares are of its weight inside VASP's PAW spheres, and another division would give other shares.", "zero_of_the_shifts": "The blank only adds HfO₂ to HfO₂, which should shift nothing, yet its vacuum step lies 0.26 ± 0.05 V from that of the stack with no layer, for an unknown cause. So the zero of these shifts is unsure by about that much, and those from the blank were mostly more negative than the measured ones. This layer's mean shift is negative from the blank and positive from the stack with no layer, so the calculation doesn't show which way it moves a threshold.", "threshold_shift_of_all_cells_V": {"mean": -0.247, "standard_error": 0.072, "cells": 127, "mean_from_the_stack_with_no_layer": 0.017}, "r2SCAN": {"vacuum_step_hafnia_less_silica_eV": -0.666, "slab_gap_eV": 4.286, "highest_filled_state_shares": {"O": 0.95, "Si": 0.0, "Hf": 0.05, "Gd": 0.0, "Ga": 0.0}, "lowest_empty_state_shares": {"O": 0.38, "Si": 0.08, "Hf": 0.22, "Gd": 0.15, "Ga": 0.18}, "threshold_shift_V": -0.623, "largest_force_left_eV_per_angstrom": 0.166, "dopants": {"Ga": {"effective_coordination_number": 3.91, "oxygen_bond_angstrom": 1.855, "share_of_its_oxygens_on_Si": 0.47, "share_of_its_oxygens_on_Hf": 0.53}, "Gd": {"effective_coordination_number": 5.65, "oxygen_bond_angstrom": 2.306, "share_of_its_oxygens_on_Si": 0.3, "share_of_its_oxygens_on_Hf": 0.78}}, "Si_O_Si_bridges": 42, "oxygens_on_one_Si": 12, "O_O_bonds": 0}, "structure_from_the_learned_potentials": {"cell_angstrom": [10.5, 10.5, 28.0], "elements": "O O O Si O Si Si Si Si O O O Si O O Si O O Si O Si O O Si O Si O Si O Si O O O O O Si O O Si O Si O O O O O O Si O O O O O O O Si O Si Si Si Si O Si O O O O O Si O O O O Hf O Hf Hf O O O O O O O O O Hf Hf O O O Hf O Hf O O O O Hf O Hf O O O Hf O Hf Hf O O O O Hf Hf Hf O Hf Hf O Hf O O O Hf Hf Hf O O O Hf O Hf O O O O O O O O Hf O O O Gd Gd Gd O O Gd O Ga Ga O O O O O O Ga O Ga O O", "tags": "10100111100101111100001100001000111111010101001000010001111010110101010022122122122221112121112222212211211121221221111211112212122111212111122211111111111111111111", "positions_angstrom": [[6.88, 3.03, 12.795], [8.64, 5.703, 7.288], [2.178, 9.763, 8.883], [5.654, 4.928, 6.478], [6.681, 10.021, 8.587], [5.315, 0.276, 8.24], [9.456, 7.156, 13.204], [3.974, 5.013, 11.28], [1.68, 4.827, 9.04], [6.353, 4.644, 7.924], [8.553, 8.902, 7.169], [3.412, 4.238, 12.558], [1.719, 0.686, 8.269], [8.075, 0.663, 12.287], [8.396, 7.817, 9.397], [8.399, 1.106, 10.698], [4.029, 4.802, 18.53], [9.645, 2.106, 10.788], [2.967, 1.622, 5.7], [2.766, 3.223, 5.388], [8.082, 9.222, 8.667], [2.188, 3.916, 7.757], [6.406, 6.789, 10.473], [0.708, 2.511, 10.648], [8.873, 7.211, 5.14], [7.969, 4.474, 8.134], [9.904, 9.843, 5.128], [2.728, 4.519, 6.342], [6.513, 6.999, 14.189], [0.227, 0.651, 5.669], [0.451, 7.987, 6.51], [4.494, 1.259, 5.206], [7.182, 4.716, 15.546], [8.773, 10.359, 9.721], [8.253, 5.056, 9.673], [3.404, 8.804, 8.443], [1.394, 1.615, 9.502], [2.768, 7.658, 15.08], [8.563, 2.838, 5.746], [4.801, 1.82, 11.863], [8.208, 5.837, 5.717], [7.05, 2.024, 10.361], [2.876, 1.287, 7.294], [4.509, 0.616, 9.578], [8.455, 3.114, 7.36], [5.592, 3.574, 5.612], [2.99, 5.198, 9.974], [9.53, 8.482, 5.956], [0.432, 0.506, 7.285], [6.58, 5.996, 5.67], [1.726, 0.815, 5.007], [4.444, 9.605, 7.483], [4.114, 5.325, 6.603], [0.811, 6.047, 8.296], [7.326, 1.817, 5.331], [7.999, 6.557, 10.328], [4.313, 6.556, 11.811], [6.027, 2.81, 11.393], [5.141, 7.661, 10.931], [1.43, 6.865, 7.044], [7.842, 1.849, 13.5], [1.761, 5.754, 5.893], [7.553, 6.245, 15.212], [0.688, 4.023, 10.023], [8.563, 4.352, 5.061], [5.355, 4.179, 10.844], [5.712, 1.647, 7.445], [4.183, 8.23, 9.759], [5.797, 2.002, 5.874], [9.032, 10.051, 16.986], [2.737, 7.598, 7.674], [9.898, 2.016, 5.365], [7.943, 2.962, 21.179], [9.416, 9.961, 22.564], [9.363, 8.108, 18.751], [9.418, 2.961, 22.564], [1.579, 8.21, 21.461], [6.614, 8.061, 19.281], [0.212, 4.709, 22.932], [2.692, 6.46, 21.176], [9.26, 1.115, 19.19], [5.413, 6.462, 20.982], [8.271, 1.212, 22.992], [3.02, 4.711, 22.99], [7.941, 6.464, 21.18], [3.896, 2.79, 17.039], [5.248, 3.057, 18.796], [0.264, 6.362, 18.81], [0.212, 8.211, 22.934], [1.928, 6.268, 17.63], [5.412, 9.961, 20.983], [10.395, 9.905, 18.892], [3.669, 1.798, 14.403], [2.655, 4.528, 16.887], [0.166, 2.96, 20.976], [5.46, 1.21, 22.939], [2.694, 2.961, 21.176], [8.272, 8.213, 22.993], [4.166, 2.96, 22.566], [5.65, 9.048, 11.684], [6.829, 1.212, 21.468], [3.019, 1.212, 22.989], [1.195, 4.606, 19.441], [1.107, 10.147, 17.291], [6.831, 4.712, 21.466], [1.488, 2.3, 12.02], [5.213, 6.443, 18.887], [2.571, 1.252, 17.647], [0.163, 9.96, 20.977], [6.431, 4.758, 19.315], [0.164, 6.461, 20.977], [8.272, 4.714, 22.991], [4.622, 6.933, 15.06], [6.827, 8.212, 21.469], [1.581, 4.709, 21.461], [1.325, 1.26, 19.301], [3.279, 10.27, 14.484], [7.834, 1.164, 17.733], [4.064, 8.31, 19.015], [4.163, 9.96, 22.567], [1.294, 8.297, 19.31], [4.076, 4.962, 15.418], [9.732, 4.896, 17.922], [10.279, 9.456, 15.502], [1.58, 1.211, 21.46], [9.417, 6.461, 22.564], [6.613, 9.918, 17.49], [5.461, 4.71, 22.936], [1.309, 10.256, 14.651], [4.164, 6.46, 22.566], [5.415, 2.96, 20.982], [5.184, 9.964, 18.906], [0.545, 7.042, 13.198], [4.052, 1.178, 19.016], [3.019, 8.211, 22.988], [1.168, 4.906, 15.4], [0.211, 1.212, 22.932], [6.57, 1.254, 19.378], [8.963, 6.046, 14.345], [6.43, 2.588, 17.217], [10.453, 2.993, 18.779], [2.691, 9.961, 21.177], [7.94, 9.962, 21.18], [5.459, 8.211, 22.941], [6.805, 9.364, 13.658], [2.56, 8.338, 17.398], [5.423, 3.097, 15.355], [0.334, 7.736, 16.108], [4.9, 9.012, 14.519], [9.561, 4.03, 15.697], [6.864, 1.01, 14.509], [3.127, 2.431, 12.748], [7.788, 8.415, 17.814], [4.948, 7.08, 16.94], [7.816, 7.222, 16.451], [1.361, 2.924, 17.257], [3.203, 10.308, 12.507], [3.624, 10.274, 16.695], [9.221, 2.497, 17.145], [4.437, 0.034, 11.259], [8.999, 8.628, 13.877], [1.23, 6.639, 14.852], [8.725, 6.799, 11.782], [9.104, 2.496, 14.184]]}, "structure_after_r2SCAN": {"cell_angstrom": [10.5, 10.5, 28.0], "elements": "O O O Si O Si Si Si Si O O O Si O O Si O O Si O Si O O Si O Si O Si O Si O O O O O Si O O Si O Si O O O O O O Si O O O O O O O Si O Si Si Si Si O Si O O O O O Si O O O O Hf O Hf Hf O O O O O O O O O Hf Hf O O O Hf O Hf O O O O Hf O Hf O O O Hf O Hf Hf O O O O Hf Hf Hf O Hf Hf O Hf O O O Hf Hf Hf O O O Hf O Hf O O O O O O O O Hf O O O Gd Gd Gd O O Gd O Ga Ga O O O O O O Ga O Ga O O", "tags": "10100111100101111100001100001000111111010101001000010001111010110101010022122122122221112121112222212211211121221221111211112212122111212111122211111111111111111111", "positions_angstrom": [[6.718, 2.871, 12.753], [8.64, 5.703, 7.288], [2.155, 9.761, 8.858], [5.654, 4.928, 6.478], [6.681, 10.021, 8.587], [5.315, 0.264, 8.22], [9.186, 7.036, 13.094], [3.92, 4.904, 11.257], [1.624, 4.799, 9.029], [6.353, 4.644, 7.924], [8.553, 8.902, 7.169], [3.396, 4.094, 12.534], [1.719, 0.686, 8.269], [7.918, 0.539, 12.192], [8.319, 7.802, 9.382], [8.31, 1.054, 10.655], [3.542, 4.611, 18.334], [9.518, 2.099, 10.736], [2.967, 1.622, 5.7], [2.766, 3.223, 5.388], [8.082, 9.222, 8.667], [2.188, 3.916, 7.757], [6.215, 6.72, 10.193], [0.577, 2.495, 10.599], [8.873, 7.211, 5.14], [7.969, 4.474, 8.134], [9.904, 9.843, 5.128], [2.728, 4.519, 6.342], [6.13, 6.708, 13.938], [0.227, 0.651, 5.669], [0.451, 7.987, 6.51], [4.494, 1.259, 5.206], [6.892, 4.524, 15.371], [8.786, 10.34, 9.682], [8.213, 5.022, 9.664], [3.385, 8.814, 8.423], [1.346, 1.605, 9.498], [2.452, 7.53, 14.828], [8.563, 2.838, 5.746], [4.672, 1.697, 11.792], [8.208, 5.837, 5.717], [6.951, 1.945, 10.29], [2.876, 1.287, 7.294], [4.473, 0.572, 9.537], [8.455, 3.114, 7.36], [5.592, 3.574, 5.612], [2.915, 5.121, 9.987], [9.53, 8.482, 5.956], [0.432, 0.506, 7.285], [6.58, 5.996, 5.67], [1.726, 0.815, 5.007], [4.452, 9.581, 7.461], [4.114, 5.325, 6.603], [0.811, 6.047, 8.296], [7.326, 1.817, 5.331], [7.825, 6.521, 10.232], [4.252, 6.45, 11.777], [5.906, 2.685, 11.326], [5.037, 7.569, 10.878], [1.43, 6.865, 7.044], [7.653, 1.658, 13.429], [1.761, 5.754, 5.893], [7.204, 6.05, 14.986], [0.579, 3.995, 9.952], [8.563, 4.352, 5.061], [5.283, 4.077, 10.784], [5.712, 1.647, 7.445], [4.058, 8.247, 9.787], [5.797, 2.002, 5.874], [8.597, 9.898, 16.744], [2.737, 7.598, 7.674], [9.898, 2.016, 5.365], [7.384, 2.753, 20.933], [8.858, 9.752, 22.318], [8.882, 7.914, 18.492], [8.859, 2.752, 22.318], [1.02, 8.002, 21.214], [6.117, 7.851, 19.05], [-0.347, 4.5, 22.685], [2.133, 6.252, 20.93], [8.741, 0.876, 18.983], [4.854, 6.254, 20.736], [7.712, 1.003, 22.746], [2.461, 4.502, 22.744], [7.382, 6.255, 20.934], [3.424, 2.604, 16.851], [4.748, 2.859, 18.587], [-0.208, 6.169, 18.582], [-0.347, 8.003, 22.688], [1.47, 6.052, 17.426], [4.853, 9.752, 20.737], [9.893, 9.706, 18.662], [3.426, 1.56, 14.275], [2.234, 4.336, 16.688], [-0.393, 2.751, 20.73], [4.902, 1.002, 22.693], [2.136, 2.752, 20.929], [7.713, 8.004, 22.746], [3.607, 2.751, 22.32], [5.567, 8.922, 11.665], [6.271, 1.003, 21.222], [2.46, 1.003, 22.743], [0.673, 4.395, 19.208], [0.658, 9.99, 17.084], [6.272, 4.503, 21.22], [1.312, 2.303, 11.994], [4.717, 6.251, 18.679], [2.097, 1.09, 17.436], [-0.396, 9.751, 20.731], [5.918, 4.553, 19.089], [-0.395, 6.253, 20.731], [7.714, 4.505, 22.745], [4.281, 6.751, 14.869], [6.269, 8.004, 21.223], [1.022, 4.5, 21.214], [0.802, 1.1, 19.051], [2.979, 10.052, 14.336], [7.363, 0.973, 17.515], [3.592, 8.122, 18.824], [3.604, 9.752, 22.321], [0.781, 8.1, 19.073], [3.715, 4.809, 15.288], [9.275, 4.759, 17.656], [9.978, 9.384, 15.343], [1.021, 1.003, 21.214], [8.858, 6.253, 22.317], [6.147, 9.731, 17.26], [4.902, 4.502, 22.69], [1.022, 10.118, 14.453], [3.605, 6.251, 22.32], [4.857, 2.751, 20.736], [4.676, 9.794, 18.644], [0.258, 6.849, 12.978], [3.524, 0.99, 18.825], [2.46, 8.002, 22.742], [0.876, 4.759, 15.149], [-0.347, 1.003, 22.685], [6.042, 1.034, 19.134], [8.663, 5.908, 14.2], [5.963, 2.41, 17.043], [9.971, 2.784, 18.566], [2.132, 9.752, 20.93], [7.381, 9.753, 20.934], [4.901, 8.002, 22.695], [6.56, 9.187, 13.711], [2.116, 8.136, 17.183], [5.083, 2.978, 15.157], [-0.002, 7.626, 15.874], [4.607, 8.818, 14.456], [9.292, 3.856, 15.517], [6.666, 0.847, 14.449], [2.98, 2.283, 12.634], [7.291, 8.226, 17.595], [4.509, 6.902, 16.757], [7.344, 7.167, 16.124], [0.872, 2.762, 17.008], [3.029, 10.131, 12.361], [3.226, 10.106, 16.561], [8.733, 2.335, 16.992], [4.328, -0.11, 11.187], [8.776, 8.503, 13.763], [0.917, 6.504, 14.652], [8.371, 6.742, 11.734], [8.961, 2.224, 14.081]]}, "run_times": ["melt and quench of 2 cells with the learned potential PET-MAD, 64 runs (164 atoms): 2,057 to 6,006 s each on 4 vCPUs (AMD EPYC, Intel Xeon).", "r²SCAN relaxation in VASP, 128 runs (164 atoms): 803 to 10,857 s each on 16 vCPUs (AMD EPYC, Intel Xeon).", "HSE06 single point in VASP, 4 runs (164 atoms): 1,574 to 2,315 s each on 16 vCPUs (AMD EPYC, Intel Xeon)."]}